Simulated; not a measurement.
{"formula": "Na2In2SiS6", "space_group": "Cc", "property": "the gap in a hybrid whose exact exchange follows the crystal's screening at every distance", "method": {"name": "a range-separated dielectric-dependent hybrid, starting from the crystal as relaxed in r²SCAN", "program": "dft", "run_in": "DD-RSH-CAM with spin–orbit coupling", "in_general": "DD-RSH-CAM (Chen et al., 2018, Phys. Rev. Materials 2, 073803) has full exact exchange at short range, and at long range a share 1/ε∞, by r²SCAN. Elements beyond Ni bring spin–orbit coupling, except beside some lanthanides. Zero-point motion is omitted. On 37 semiconductors without O or Cu, at measured cells, its mean error was 0.16 eV, and plain HSE06's 0.22. Many oxides' gaps are 0.5 to 1 eV too wide. The DFT code gives the permittivity, the screening and the levels. Our own scripts fit the range, and find the band edges, taking levels between the k-mesh's points from a like hybrid of shorter range."}, "notes": ["The DFT code calculated the crystal as relaxed in r²SCAN, with no atom moved, and made its orbitals self-consistent in the dielectric-dependent hybrid DD-RSH-CAM. Here its share of exact exchange falls from 100% at short range to 24.0% at long range, and the rest is PBE's. The share is half way down when two electrons are 0.40 Å apart."], "structure": {"cell": {"a": 12.023, "b": 7.901, "c": 12.318, "beta": 108.26}, "sites": [["Na", "4a", 0, 0.0718, 0], ["Na", "4a", 0.2199, 0.2915, 0.6811], ["In", "4a", 0.0433, 0.4116, 0.3175], ["In", "4a", 0.3606, 0.0524, 0.0157], ["Si", "4a", 0.2978, 0.2176, 0.2592], ["S", "4a", 0.0235, 0.279, 0.4901], ["S", "4a", 0.2235, 0.0071, 0.3188], ["S", "4a", 0.2243, 0.2354, 0.079], ["S", "4a", 0.256, 0.4432, 0.3359], ["S", "4a", 0.421, 0.2045, 0.6333], ["S", "4a", 0.4841, 0.2181, 0.3083]], "relaxed_in": "r²SCAN", "starting_structure": "a measured one from the Crystallography Open Database"}, "values": {"band_gap_by_DD-RSH-CAM_in_eV": 4.45, "excess_of_the_least_direct_gap_over_the_band_gap_by_DD-RSH-CAM_in_eV": 0, "electronic_permittivity_by_r²SCAN": 4.16, "inverse_range_of_the_screening_in_Å⁻¹": 1.18}, "notes_on_the_results": {"notes": ["The share at long range is the inverse of the electronic permittivity, which by perturbation theory in r²SCAN is 4.16, the mean of the principal values 3.80, 4.15 and 4.53.", "The inverse range, μ = 1.18 Å⁻¹, is fitted to the screening, as calculated at 1254 wavevectors in the random-phase approximation on r²SCAN's bands.", "Band gap in DD-RSH-CAM, with spin–orbit coupling: 4.45 eV, direct, at Γ. Without the coupling the band gap is the same. The change that the coupling makes was found on a coarser k-mesh."]}, "run_times": {"this_calculation": ["r²SCAN DFPT permittivity and Born charges with their ground state (22 atoms, 30 k-points, further k-points of its own for the field's response): 48 s on 16 vCPUs (Intel Xeon).", "RPA@r²SCAN dielectric matrix at one q-point with its ground state (22 atoms, 2 k-points, 2,318 empty bands, 100 eV screening cutoff): 1.7 min on 16 vCPUs (AMD EPYC).", "DD-RSH-CAM single point (22 atoms, 24 k-points): 2.1 min on 32 vCPUs (AMD EPYC).", "DD-RSH-CAM single point (22 atoms, 9 k-points): 2.8 min on 16 vCPUs (Intel Xeon).", "DD-RSH-CAM's screened stand-in single point with band energies (22 atoms, 24 k-points, bands at 2 k-points): 2.0 min on 32 vCPUs (AMD EPYC).", "DD-RSH-CAM's screened stand-in single point with band energies (22 atoms, 9 k-points, bands at 5 k-points): 2.9 min on 16 vCPUs (Intel Xeon).", "r²SCAN+SOC single point with band energies (22 atoms, 15 k-points, with a search for the band edges over many further k-points): 34 s on 16 vCPUs (AMD EPYC).", "DD-RSH-CAM+SOC single point (22 atoms, 9 k-points): 11 min on 16 vCPUs (Intel Xeon).", "DD-RSH-CAM's screened stand-in+SOC single point with band energies (22 atoms, 9 k-points, bands at 1 k-point): 3.6 min on 32 vCPUs (AMD EPYC).", "Together these used 9.5 vCPU-hours."]}}